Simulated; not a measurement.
{"formula": "Ba5Ga4Se10", "space_group": "Fmm2", "property": "spin–orbit splittings at the band edges", "method": {"name": "r²SCAN with spin–orbit coupling", "program": "dft", "known_error": "In our tests on 11 semiconductors with no atom heavier than tellurium, r²SCAN's split-off energies were typically 5% under the measured ones (in Carrier and Wei, arXiv:cond-mat/0403409), while its gaps are usually too narrow, and its spin splittings have had only one test against measurement (Sakano et al., arXiv:1205.3005)."}, "notes": ["The bands, and so the gap, were made self-consistent with spin–orbit coupling, with no atom moved.", "Coordinates of k are in the reciprocal axes of the conventional cell.", "The remaining notes are on the crystal's structure and ground state.", "The gap in r²SCAN+rVV10 is typically 20 to 30% too narrow, by our tests."], "structure": {"cell": {"a": 12.485, "b": 14.039, "c": 12.271}, "sites": [["Ba", "4a", 0, 0, 0], ["Ba", "8b", 0.25, 0.25, 0.099], ["Ba", "8d", 0.1443, 0, 0.3519], ["Ga", "8c", 0, 0.2509, 0.3438], ["Ga", "8d", 0.098, 0, 0.716], ["Se", "8c", 0, 0.1472, 0.1922], ["Se", "8c", 0, 0.1534, 0.4996], ["Se", "8d", 0.2465, 0, 0.5972], ["Se", "16e", 0.1524, 0.1416, 0.8372]], "relaxed_in": "r²SCAN+rVV10", "starting_structure": "a calculated one from the Materials Project"}, "values": {"r²SCAN_gap_without_the_coupling_eV": 2.35, "r²SCAN_gap_with_the_coupling_eV": 2.32, "valence_top_at": "near k = (0.08, 0, 1)", "conduction_bottom_at": "near k = (0.5, 1, 0)", "valence_spin_splitting_meV": 3, "valence_spin_splitting_coefficient_α_eV_Å": 0.06, "conduction_spin_splitting_meV": 11}, "ground_state": {"method": "r²SCAN+rVV10", "program": "dft", "energy_above_hull_meV_per_atom": 2, "magnetic_order": "none"}, "notes_on_the_results": {"notes": ["Without the coupling, neither edge is a threefold level that lies clear of the other bands, so no split-off energy is given.", "Spins at the valence edge: the band's two branches lie 2.8 meV apart. The edge lies 0.042 Å⁻¹ from the zone-boundary point k = (0, 0, 1), where time reversal makes them meet, and under 1 meV higher than the band there. Near that point they part by 2αk, with a linear coefficient α of 0.06 eV Å along [0 1 0], under 0.05 along [1 0 0], and next to nothing at right angles to both. The spins circle round the point at right angles to k, in Rashba's pattern. Their component along any one axis makes up at most 72% of their squared length, with each direction of k weighted by its splitting squared. Rashba's pattern makes up 95% of the spins' squared length, with the same weights.", "Spins at the conduction edge: the band's two branches lie 11 meV apart, with their spins along [0 1 0]. The edge is a valley away from the k-points at which time reversal makes them meet, so it has no linear coefficient. Of such points the band comes nearest to the edge at the zone-boundary point k = (0.5, 0.5, 0.5), 204 meV higher, near which its branches part by 2αk, with α of 0.08 eV Å roughly along [2 −3 3] and under 0.05 across it."]}, "run_times": {"this_property": ["r²SCAN single point, 2 runs (19 atoms): 17 s (16 k-points) and 43 s (75 k-points) on 4 vCPUs (AMD EPYC).", "r²SCAN single point with band energies, 3 runs (19 atoms, 16 k-points): from 21 s (bands at 28 k-points) to 29 s (bands at 50 k-points) on 16 vCPUs (AMD EPYC), summing to 74 s.", "r²SCAN+SOC single point with band energies (19 atoms, 16 k-points, with a search for the band edges over many further k-points): 2.3 min on 16 vCPUs (AMD EPYC).", "Together these used 60 vCPU-minutes."]}}